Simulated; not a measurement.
{"formula": "Cs3Tm3PuS8", "space_group": "R-3m", "property": "band gap", "method": {"name": "HSE06, without phonons or spin–orbit coupling", "program": "our DFT code", "known_error": "We have no test on such magnets, and in our tests on four magnetic dioxides of actinides HSE06 missed the measured gap by 0.3 eV on average."}, "notes": ["The least direct gap is taken within one spin.", "Real 4f levels can lie within the gap, and absorb light below it.", "Spin–orbit coupling, which is left out, splits a partly filled f shell, and may change this gap markedly.", "Coordinates of k are in the reciprocal axes of the conventional cell.", "The remaining notes are on the crystal's structure and ground state.", "Tm is calculated as trivalent, with its 4f electrons held in the core, so their moment and levels are left out. Its PAW file is pslibrary's, regenerated with an added f projector that was set by agreement with VASP.", "Tm's empty 4f level may really lie below the conduction band, and narrow the gap.", "A partly filled 5f shell has several states in r²SCAN, and a calculation can end in one that is up to 0.1 eV per atom above the lowest, with another gap and another ranking of the magnetic orders.", "r²SCAN puts the filled 5f levels of plutonium too high and the empty ones too low, so the real gap may be much wider than r²SCAN's.", "The ground state's values with spin–orbit coupling are our DFT code's without it, plus the changes that VASP finds in r²SCAN, since our DFT code can't add it with our PAW files that hold 4f electrons in the core.", "r²SCAN+rVV10 can choose the wrong magnetic order, or give one to a crystal that really has none."], "caution": "The crystal's structure or ground state is in some doubt; see the notes after the results.", "values": {"band_gap_eV": 1.93, "gap_type": "indirect", "valence_top_at": "Γ", "conduction_bottom_at": "zone-boundary point k = (0, 0.5, 1)", "least_direct_gap_eV": 2.08, "least_direct_gap_at": "zone-boundary point k = (0, 0, 1.5)", "band_gap_with_spin_orbit_eV": null}, "structure": {"cell": {"a": 7.932, "c": 24.352}, "sites": [["Cs", "9d", 0.5, 0, 0.5], ["Tm", "9e", 0.5, 0, 0], ["Pu", "3a", 0, 0, 0], ["S", "6c", 0, 0, 0.2739], ["S", "18h", 0.1664, 0.8336, 0.0593]], "relaxed_in": "r²SCAN+rVV10", "starting_structure": "a calculated one from the Alexandria database"}, "ground_state": {"method": "r²SCAN+rVV10", "program": "our DFT code", "energy_above_hull_meV_per_atom": 5, "band_gap_eV": 0.81, "band_gap_with_spin_orbit_eV": 0.98, "magnetic_order_without_4f_moments": "ferromagnetic", "kind_of_order_is_decided_in_this_method": false}, "notes_on_the_results": {"notes": ["Both edges belong to the majority spin.", "HSE06 with spin–orbit coupling isn't set up here for magnets. The change that the coupling makes in VASP's r²SCAN would leave a gap of 2.10 eV, but what it does to this partly filled shell there needn't hold in HSE06.", "The remaining notes are on the crystal's structure and ground state.", "The ground state's moments on plutonium are the spins alone, without the orbital moments that spin–orbit coupling brings. The real moments on plutonium, and their order, may be quite different, or they may vanish.", "The magnetic order is undecided, since the lowest states are too close to rank with confidence.", "The gap depends on the order: in r²SCAN+rVV10 and on the same k-points, another state, with opposed spins and no net moment, has a gap that is 0.14 eV wider.", "The ground state's band edges weren't searched for again with spin–orbit coupling, so its gap with that may be too wide."]}, "run_times": {"this_property": ["Our DFT code, HSE06 single point with band energies, 2 runs (15 atoms, 16 k-points, bands at 4 k-points, spin-polarised): 6.2 to 7.0 min each on 16 vCPUs (AMD EPYC).", "Our DFT code, PBEsol+U single point, 3 runs (15 atoms, 9 k-points, spin-polarised): 6 to 42 s each on 4 vCPUs (AMD EPYC), summing to 81 s.", "Our DFT code, PBEsol+U search for the lowest filling of the orbitals (15 atoms, 9 k-points, spin-polarised, light settings): 58 s on 4 vCPUs (AMD EPYC).", "Together these used 3.7 vCPU-hours."]}}